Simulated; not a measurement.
{"formula": "Hf5Al3N", "space_group": "P6_3/mcm", "property": "lattice thermal conductivity", "of": {"temperature_K": 300}, "method": {"name": "harmonic phonons by finite displacements in r²SCAN", "program": "Our DFT code for the forces and phonopy 4.13 for the interpolation, with our own scripts for the force constants and sums", "known_error": "In our tests of r²SCAN, 11 of 136 crystals with a measured structure had an imaginary mode, and in 7 crystals whose lowest mode was at 20i to 73i cm⁻¹, VASP's lay within 9 cm⁻¹ of it."}, "notes": ["The electrons are smeared by 0.15 eV, which weakens any anomaly that comes from the Fermi surface.", "In a metal an imaginary mode can depend on the functional: in our test on a compound without moments, one of about 70i cm⁻¹ in r²SCAN was a real 75 in PBEsol.", "The k-points can move a metal's low modes far: in our tests a denser mesh raised one by half in one metal, and made a large imaginary one real in another.", "The values leave out spin–orbit coupling."], "structure": {"cell": {"a": 8.053, "c": 5.651}, "sites": [["Hf", "4d", "1/3", "2/3", 0], ["Hf", "6g", 0.225, 0, 0.25], ["Al", "6g", 0.5962, 0, 0.25], ["N", "2b", 0, 0, 0]], "relaxed_in": "r²SCAN", "starting_structure": "a calculated one from the Materials Project"}, "values": {"conductivity_W_per_m_K": null}, "ground_state": {"method": "r²SCAN", "program": "our DFT code", "energy_above_hull_meV_per_atom": 50, "magnetic_order": "none"}, "notes_on_the_results": {"notes": ["No conductivity was calculated, since the Boltzmann equation needs every phonon to be real.", "There are imaginary modes at 1 of the 4 wavevectors that were calculated. The lowest calculated mode is 26i cm⁻¹ at Γ. It has 85% of its kinetic energy on Hf and 15% on Al, and moves the atoms mostly perpendicular to c. So the crystal, as calculated, would distort at 0 K, unless zero-point motion prevents it. Heat can make such a structure stable, which harmonic phonons can't show."]}, "run_times": {"this_property": ["Our DFT code, r²SCAN single point (18 atoms, 288 k-points): 58 s on 4 vCPUs (AMD EPYC).", "Our DFT code, r²SCAN single point, 48 runs: from 24 s to 8.4 min (both of those: 18 atoms, 768 k-points) on 16 vCPUs, summing to 3.8 h.", "phonopy, phonon spectrum and thermal properties from given force constants (18 atoms): 3 s on 4 vCPUs (AMD EPYC).", "phonopy, phonon density of states from given force constants (18 atoms): 2 s on 4 vCPUs (AMD EPYC).", "Together these used 60 vCPU-hours."]}}